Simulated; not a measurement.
{"what": "The passage of one N atom through monolayer h-BN with a 21.8° tilt boundary of pentagons and heptagons, with B–B bonds.", "series": ["Non-metal atoms through monolayer h-BN with a 21.8° tilt boundary of pentagons and heptagons, with B–B bonds (the atom changes)", "N atoms through openings in monolayer h-BN (the opening changes)"], "method": "Plane-wave PAW DFT in VASP 6.6.1, with Gaussian smearing of 0.01 eV, and a correction of the energy for the cell's dipole. Structures, and every value that names no other method, are from r²SCAN+rVV10 on Γ alone, at its own lattice constant. Structures, paths and vibrations are on quicker settings (450 eV, coarser grids and softer datasets), and the values under energies are single points at 500 eV. At each minimum and top the next lower total moment was tried too. So was the next higher, if the free guest and the empty sheet have that much, if moments were opposed, or if the gap for turning a spin was under 1.2 eV. Where a low-lying state had two or more unpaired electrons on separate atoms, one start with those opposed was tried as well. The values of HSE06+D3(BJ), rev-vdW-DF2, RPBE+D3(0) are single points at those structures, from r²SCAN+rVV10's lowest spin state and any of another total within 0.4 eV, and not their own minima or saddles. D3 is added by the library dftd3, with no three-body term. The periodic cell is neutral, with one guest, and the sheet free-standing, with no substrate or field. Spin is collinear, with no spin–orbit coupling. Energies are static, with no zero-point or thermal terms, except where they say so.", "search": "The learned potential PET-MAD-S 1.6 proposed the structures: it dropped the atom on up to ten spots of each face (or of one, where they're alike) and put it at 16 random places in the sheet, all within 2.3 Å of the defect's middle, and relaxed 6 ways through, of which 2 had their minima relaxed in DFT. The minima and tops given here were then relaxed in r²SCAN+rVV10, with every atom free and the cell fixed, by our own optimiser. A hop's images were roughly relaxed across it, each with a spring to its proposed place, and its saddle was then converged with no spring. A saddle's order was tested only in the guest's own vibrations. The atom was also dropped into the widest channel in r²SCAN+rVV10 itself, and straight over the potential's best landing if that lay within the sheet and no other drop had reached it. The path is the lowest over all those hops, which may be joined through copies by symmetry. Hops that looked far lower than the highest weren't climbed. No path was tried on which the atom stays behind in place of one of the sheet's, or carries one away, so a lower route may exist.", "lab_check": "This kind missed its only measured barrier: r²SCAN+rVV10 gives 4.2 eV for H through flat graphene, four times the 1.0 eV that one lab infers for it (Sun et al., arXiv:1912.09220), perhaps of another process. H's binding to graphene is within 3% of a value inferred from its lifetime on graphite, and Si's bond in graphene's vacancy within 4% of its imaged length. Six of seven observed sites or moments are right. The exception is H on h-BN, which is seen on B in a thin film, and here rests unbonded. Nothing is checked for the chalcogenides, or for a barrier at a defect.", "known_errors": "The search can miss a lower path or minimum. Two random cases that were searched again, harder and from another seed, gave the same within 1 meV, which is too few to say how often. The cell's size is still untested for atoms. The other functionals are at the main one's lattice constant, so part of their spread is strain. In graphene and h-BN, RPBE gains about 0.8 eV for each Å by which the sheet's bonds lengthen in all, which can be most of a low barrier, and rev-vdW-DF2 a third of that. ", "definitions": "A minimum counts if the guest has pulled none of the sheet's atoms from its place and lies within 3.1 Å of the defect's axis, or else only where no other was found. A landing is the lowest such one that an atom dropped from that side relaxed into, which can lie within the sheet, or any lower one on the paths at over 0.5 Å from the middle on that side, if the way from there has the same top. A barrier is the path's top over that landing, so it leaves out the energy to get away again afterwards. The binding energy is the free atom's and the empty sheet's, less that of the deepest minimum that counts, which needn't lie on the path. A height is over the sheet's middle plane, as that lies about the atom. ", "empty_sheet": {"cell": "B48N48", "lattice_constant_A": 2.498, "faces_are_alike": false, "widest_straight_channel_radius_to_the_nuclei_A": 1.59, "buckling_A": 2.22, "cell_moment_muB": 0, "gap_between_the_cells_levels_at_Γ_eV": {"r²SCAN+rVV10": 3.36, "HSE06+D3(BJ)": 4.17}, "about": "The cell holds two opposed boundaries, 9.7 Å apart. Its sides were relaxed beforehand in another program (our DFT code), and scaled to this lattice constant. The second boundary has the other element's like bonds, and the gap can be its."}, "free_atom_moment_muB": {"r²SCAN+rVV10": 3.0, "HSE06+D3(BJ)": 3.0, "rev-vdW-DF2": 3.0, "RPBE+D3(0)": 3.0}, "outcome": "In r²SCAN+rVV10 the top lies 1.5 eV under the free atom, so the barrier and any rate are only those of moving between two bound sites, and not of getting free. In r²SCAN+rVV10 the opening holds the atom 4.3 eV more tightly than the perfect sheet's face does, so getting away costs more than passing. The guest is one of the sheet's own elements, so it can fill an empty site, or change places with one of the sheet's atoms. Only its own passage was searched, and such an exchange may be far easier, so no rate is given.", "energies": {"barrier_from_above_eV": {"r²SCAN+rVV10": 2.98, "HSE06+D3(BJ)": 3.0, "rev-vdW-DF2": 2.83, "RPBE+D3(0)": 2.95}, "barrier_from_below_eV": {"r²SCAN+rVV10": 2.01, "HSE06+D3(BJ)": 2.14, "rev-vdW-DF2": 1.75, "RPBE+D3(0)": 1.74}, "binding_energy_eV": {"r²SCAN+rVV10": 4.52, "HSE06+D3(BJ)": 4.45, "rev-vdW-DF2": 4.66, "RPBE+D3(0)": 4.54}, "top_over_the_free_atom_eV": {"r²SCAN+rVV10": -1.54, "HSE06+D3(BJ)": -1.45, "rev-vdW-DF2": -1.83, "RPBE+D3(0)": -1.59}, "deepest_minimum_over_half_a_molecule_of_N₂_eV": {"r²SCAN+rVV10": 0.25, "HSE06+D3(BJ)": 0.43, "rev-vdW-DF2": 0.45, "RPBE+D3(0)": 0.49}, "top_over_half_a_molecule_of_N₂_eV": {"r²SCAN+rVV10": 3.24, "HSE06+D3(BJ)": 3.42, "rev-vdW-DF2": 3.28, "RPBE+D3(0)": 3.44}, "deepest_minimum_over_an_adatom_on_the_perfect_sheet_eV": {"r²SCAN+rVV10": -4.34, "HSE06+D3(BJ)": -4.25, "rev-vdW-DF2": -4.15, "RPBE+D3(0)": -4.13}, "top_over_an_adatom_on_the_perfect_sheet_eV": {"r²SCAN+rVV10": -1.36, "HSE06+D3(BJ)": -1.25, "rev-vdW-DF2": -1.32, "RPBE+D3(0)": -1.17}}, "agreement": {"barrier_from_above": "The 4 functionals span 0.17 eV (6% of r²SCAN+rVV10's value), and agree on the sign.", "binding_energy": "The 4 functionals span 0.21 eV (5% of r²SCAN+rVV10's value), and agree on the sign.", "top_over_the_free_atom": "The 4 functionals span 0.38 eV (25% of r²SCAN+rVV10's value), and agree on the sign."}, "the_guest's_vibrations_per_cm": {"about": "Harmonic, and negative where imaginary. The sheet is held still, so the top's lowest, which is taken as the one along the path, can be real. Those under about 100, or 200 for H, are within the noise.", "at_the_landing_from_above": [417, 732, 840], "at_the_top": [-193, 740, 1354]}, "what_zero_point_energy_would_add_to_the_barrier_eV": 0.01, "landing_from_above": {"height_A": 1.36, "nearest_neighbours_A": {"B": [1.43, 1.43]}, "moment_in_the_guest's_paw_sphere_muB": 0.65, "guest_bader_charge_e": -1.58, "largest_move_of_a_sheet_atom_A": 0.52, "cell_moment_muB": {"r²SCAN+rVV10": 1.0, "HSE06+D3(BJ)": 1.0, "rev-vdW-DF2": 1.0, "RPBE+D3(0)": 1.0}, "gap_between_the_cells_levels_at_Γ_eV": {"r²SCAN+rVV10": 1.61, "HSE06+D3(BJ)": 2.6}}, "landing_from_below": {"height_A": -1.37, "nearest_neighbours_A": {"B": [1.43, 1.43]}, "moment_in_the_guest's_paw_sphere_muB": 0.64, "guest_bader_charge_e": -1.57, "largest_move_of_a_sheet_atom_A": 1.49, "cell_moment_muB": {"r²SCAN+rVV10": 1.0, "HSE06+D3(BJ)": 1.0, "rev-vdW-DF2": 1.0, "RPBE+D3(0)": 1.0}, "gap_between_the_cells_levels_at_Γ_eV": {"r²SCAN+rVV10": 1.39, "HSE06+D3(BJ)": 2.39}}, "top_of_the_path": {"height_A": -0.03, "nearest_neighbours_A": {"B": [1.33, 1.33]}, "moment_in_the_guest's_paw_sphere_muB": 0.63, "guest_bader_charge_e": -1.65, "largest_move_of_a_sheet_atom_A": 0.67, "sheet_bonds_opened": ["B–B from 1.66 to 2.45 Å"], "cell_moment_muB": {"r²SCAN+rVV10": 1.0, "HSE06+D3(BJ)": 1.0, "rev-vdW-DF2": 1.0, "RPBE+D3(0)": 1.0}, "gap_between_the_cells_levels_at_Γ_eV": {"r²SCAN+rVV10": 1.74, "HSE06+D3(BJ)": 2.68}, "energy_of_deforming_the_sheet_alone_eV": 4.3}, "path": {"about": "From above to below, in r²SCAN+rVV10 on the quicker settings. Energies count from the landing from above, and the images' include the smearing's entropy. Images are only roughly relaxed, on springs, and can lie a few per cent over a saddle. Of two humps in a hop that mirror each other only one was climbed.", "steps": [{"minimum_eV": 0.0, "height_A": 1.36, "nearest_neighbours_A": {"B": [1.43, 1.43]}}, {"hop": "climbed", "top_eV": 2.99, "images_height_A": [1.36, 0.97, 0.49, -0.03, -0.54, -0.98, -1.21, -1.37], "images_eV": [0.0, 0.78, 2.31, 2.99, 2.46, 1.67, 1.25, 1.01], "images_cell_moment_muB": [1.0, 1.0, 1.0, 1.0, 1.0, 1.0, 1.0, 1.0]}, {"minimum_eV": 1.01, "height_A": -1.37, "nearest_neighbours_A": {"B": [1.43, 1.43]}}], "crosses_this_far_from_the_axis_A": 1.0, "higher_paths_tops_eV": [3.38]}, "structures": {"about": "Cartesian positions in Å, from r²SCAN+rVV10, of the guest and then of 30 of the sheet's atoms about its way.", "cell": [[13.246, 0.0, 0.0], [0.0, 19.322, 0.0], [0.0, 0.0, 14.0]], "empty": ["N 2.84 1.18 1.13", "B 0.93 -3.14 0.42", "B 1.44 0.83 1.06", "B 1.44 -0.83 1.06", "N 0.45 -1.79 0.73", "B 3.67 0.00 1.07", "N 2.84 -1.18 1.12", "N 2.35 -3.44 0.37", "B 3.33 -2.42 0.67", "N 4.75 -2.55 0.50", "B -0.96 -1.41 0.69", "N -3.78 -1.18 1.12", "B -3.30 -2.42 0.67", "N -1.87 -2.55 0.50", "B -2.95 0.00 1.06", "N -1.51 0.00 0.83", "N -3.78 1.18 1.13", "B -3.30 2.42 0.67", "N 5.11 0.00 0.83", "N 0.00 -4.19 0.12", "B -1.41 -3.88 0.18", "N -1.87 2.55 0.50", "B -1.41 3.88 0.18", "N 0.45 1.79 0.73", "B -0.96 1.41 0.69", "B 0.93 3.14 0.42", "N 0.00 4.19 0.12", "N 2.35 3.44 0.37", "N 4.75 2.55 0.50", "B 3.33 2.42 0.67"], "landing_from_above": ["N 1.06 -0.01 2.40", "N 2.87 1.21 1.29", "B 0.93 -3.13 0.37", "B 1.44 1.06 1.53", "B 1.44 -1.07 1.52", "N 0.45 -1.83 0.82", "B 3.66 0.00 1.20", "N 2.86 -1.21 1.28", "N 2.36 -3.41 0.32", "B 3.33 -2.40 0.66", "N 4.75 -2.52 0.43", "B -0.95 -1.41 0.75", "N -3.78 -1.18 1.14", "B -3.30 -2.41 0.65", "N -1.87 -2.54 0.47", "B -2.95 0.00 1.11", "N -1.50 0.00 0.90", "N -3.78 1.18 1.15", "B -3.30 2.41 0.67", "N 5.09 0.00 0.86", "N 0.00 -4.17 0.02", "B -1.41 -3.86 0.12", "N -1.87 2.54 0.49", "B -1.41 3.87 0.14", "N 0.45 1.83 0.83", "B -0.95 1.41 0.76", "B 0.93 3.13 0.39", "N 0.00 4.17 0.04", "N 2.36 3.42 0.34", "N 4.75 2.52 0.45", "B 3.33 2.40 0.68"], "landing_from_below": ["N 1.04 0.01 -1.31", "N 2.86 1.19 -0.17", "B 0.93 -3.18 0.39", "B 1.43 1.04 -0.40", "B 1.43 -1.03 -0.41", "N 0.45 -1.81 0.27", "B 3.66 0.00 -0.05", "N 2.86 -1.18 -0.19", "N 2.35 -3.47 0.39", "B 3.33 -2.42 0.25", "N 4.75 -2.56 0.43", "B -0.96 -1.41 0.44", "N -3.78 -1.16 0.93", "B -3.29 -2.44 0.64", "N -1.86 -2.57 0.50", "B -2.94 0.00 0.85", "N -1.50 0.00 0.55", "N -3.78 1.16 0.95", "B -3.29 2.44 0.66", "N 5.09 0.00 0.33", "N 0.00 -4.26 0.35", "B -1.40 -3.93 0.33", "N -1.86 2.57 0.52", "B -1.40 3.94 0.36", "N 0.45 1.81 0.30", "B -0.96 1.42 0.45", "B 0.93 3.18 0.42", "N 0.00 4.26 0.39", "N 2.35 3.47 0.44", "N 4.75 2.56 0.46", "B 3.33 2.42 0.28"], "top_of_the_path": ["N 0.99 0.00 1.16", "N 2.90 1.26 1.39", "B 0.92 -3.36 0.73", "B 1.46 1.22 1.40", "B 1.46 -1.22 1.40", "N 0.39 -2.15 1.28", "B 3.65 0.00 1.24", "N 2.90 -1.26 1.39", "N 2.37 -3.55 0.59", "B 3.35 -2.49 0.84", "N 4.75 -2.57 0.53", "B -0.94 -1.54 1.02", "N -3.77 -1.18 1.10", "B -3.30 -2.44 0.70", "N -1.87 -2.62 0.63", "B -2.92 0.00 1.13", "N -1.45 0.00 1.09", "N -3.77 1.18 1.10", "B -3.30 2.44 0.69", "N 5.08 0.00 0.88", "N -0.02 -4.32 0.24", "B -1.41 -3.96 0.28", "N -1.87 2.62 0.63", "B -1.41 3.96 0.27", "N 0.39 2.15 1.29", "B -0.94 1.54 1.02", "B 0.92 3.37 0.74", "N -0.01 4.32 0.25", "N 2.37 3.55 0.60", "N 4.75 2.57 0.53", "B 3.35 2.49 0.85"]}, "run_times": ["r²SCAN+rVV10 relaxations of the perfect sheet's unit in VASP, at eight lattice constants (2 atoms): 412 s on 8 vCPUs (AMD EPYC).", "r²SCAN+rVV10 relaxation in VASP, with any trials of other spin states, 8 runs (96 to 97 atoms): 360 to 7,438 s each on 16 vCPUs (AMD EPYC, Intel Xeon).", "a search for resting places and paths, by the learned potential PET-MAD-S 1.6 (97 atoms): 797 s on 8 vCPUs (Intel Xeon).", "r²SCAN+rVV10 relaxation of one image across its path, in VASP, 16 runs (97 atoms): 1,947 to 9,125 s each on 16 vCPUs (AMD EPYC, Intel Xeon).", "r²SCAN+rVV10 search for a saddle in VASP, with the guest's vibrations and any trials of other spin states there, 3 runs (97 atoms): 5,289 to 13,879 s each on 16 vCPUs (AMD EPYC).", "single points in VASP, with any trials of other spin states, by r²SCAN+rVV10, rev-vdW-DF2, RPBE+D3(0), 4 runs (96 to 97 atoms): 443 to 6,716 s each on 16 vCPUs (AMD EPYC, Intel Xeon).", "single points in VASP, with any trials of other spin states, by r²SCAN+rVV10, HSE06+D3(BJ), 4 runs (96 to 97 atoms): 779 to 2,280 s each on 32 vCPUs (AMD EPYC, Intel Xeon).", "single points in VASP, with any trials of other spin states, by r²SCAN+rVV10 (96 atoms): 370 s on 16 vCPUs (AMD EPYC).", "the guest's vibrations by finite differences, in r²SCAN+rVV10, in VASP (97 atoms): 1,863 s on 16 vCPUs (AMD EPYC).", "single points in VASP, with any trials of other spin states, by r²SCAN+rVV10, rev-vdW-DF2, RPBE+D3(0), 2 runs (1 to 2 atoms): 163 to 452 s each on 8 vCPUs (Intel Xeon).", "single points in VASP, with any trials of other spin states, by r²SCAN+rVV10, HSE06+D3(BJ), 2 runs (1 to 2 atoms): 128 to 277 s each on 8 vCPUs (AMD EPYC, Intel Xeon).", "single points in VASP, with any trials of other spin states, by r²SCAN+rVV10 (1 atoms): 145 s on 8 vCPUs (AMD EPYC).", "r²SCAN+rVV10 relaxation in VASP, with any trials of other spin states (2 atoms): 235 s on 8 vCPUs (AMD EPYC)."]}